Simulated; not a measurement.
{"formula": "K4RhIr3S8", "space_group": "R-3m", "property": "refractive index and optical absorption", "method": {"name": "r²SCAN by independent particles, moved to HSE06's gap, without excitons, local fields, phonons or spin–orbit coupling", "program": "dft", "known_error": "In our tests on 54 crystals with direct gaps over 1.2 eV, it missed the refractive index measured below the gap by 3% on average, while Abbe numbers were about a quarter too high, and absorption near the edge was often only half the measured."}, "notes": ["If p, d or f levels of Ir form a band edge, spin–orbit coupling mixes them, which can brighten a weak or forbidden transition, though not one that parity forbids.", "The onsets share the error of HSE06's gap. In our tests on 13 compounds of Ru, Rh or Os without moments, to which it gave under 2.3 eV, HSE06's gap was always wider than the measured one, by 0.35 eV on average.", "Coordinates of k are in the reciprocal axes of the conventional cell.", "The remaining notes are on the crystal's structure and ground state.", "The gap in r²SCAN is typically 20 to 30% too narrow, by our tests."], "caution": "Some of these results are doubtful; see the notes after them.", "values": {"refractive_index_at_long_wavelengths": 2.77, "electronic_permittivity": 7.68, "refractive_index_at_589_nm": 3.21, "refractive_index_at_589_nm_by_polarisation": {"across c": 3.43, "along c": 2.71}, "birefringence_at_long_wavelengths": 0.556, "birefringence_at_589_nm": 0.721, "abbe_number": null, "onset_of_direct_absorption_at_1_per_μm_eV": 2.12, "onset_above_band_gap_eV": 0.13, "onset_of_direct_absorption_at_10_per_μm_eV": 2.73, "direct_absorption_at_589_nm_per_μm": 0.69, "efficiency_of_an_ideal_solar_cell_0.5_μm_thick_by_direct_absorption_percent": 18.4}, "structure": {"cell": {"a": 7.403, "c": 20.194}, "sites": [["K", "3a", 0, 0, 0], ["K", "9e", 0.5, 0, 0], ["Rh", "3b", 0, 0, 0.5], ["Ir", "9d", 0.5, 0, 0.5], ["S", "6c", 0, 0, 0.2222], ["S", "18h", 0.1663, 0.8337, 0.1108]], "relaxed_in": "r²SCAN", "starting_structure": "a calculated one from the Alexandria database"}, "ground_state": {"method": "r²SCAN", "program": "dft", "energy_above_hull_meV_per_atom": 0, "magnetic_order": "none"}, "notes_on_the_results": {"notes": ["Every transition is moved up by 0.82 eV, which makes the least direct gap 2.10 eV, as in HSE06. The band gap in HSE06 is 1.98 eV, and without phonons nothing is absorbed between the two. The calculated cell is nearly 4 copies of a smaller one, whose bands it folds together, so the least direct gap here may be an indirect gap of that smaller cell.", "The transition across r²SCAN's least direct gap, at the zone-boundary point k = (0, 0.5, 1) in this cell's folded zone, is weak: its Kane energy 2|p|²/m is 0.20 eV, as a mean over polarisations (0.09 across c and 0.41 along c). The first transition at that point whose mean Kane energy is 1 eV or more lies 0.97 eV higher.", "The polarisations' onsets lie close together: their spread, from where one reaches 1 per μm to where all do, is 0.04 eV.", "Up to 9 eV, the mean ε₂, smoothed by 0.1 eV, has peaks of 9.3 at 4.0 eV, 7.1 at 5.9 eV, 7.9 at 6.8 eV and 7.1 at 8.2 eV.", "Light of 589 nm lies above the direct gap, so the index there is the real part of a complex one, which we haven't tested and which can change fast with the wavelength. The mean index rises by 0.2599 from 656 to 486 nm, for an Abbe number of 8.5, which doesn't count, since the crystal absorbs at or near those wavelengths.", "Sunlight (AM1.5G) offers 15.0 mA/cm² above the band gap of 1.98 eV, of which a film 500 nm thick on a mirror, with no reflection at its front, absorbs 11.9 by direct transitions. With only the radiative loss of a perfect absorber with that gap, a film's efficiency would be 18.4%."]}, "run_times": {"this_property": ["HSE06 single point with band energies (16 atoms, 4×4×4 k-mesh, bands at 1 k-point): 64 s on 16 vCPUs (Intel Xeon).", "r²SCAN single point with independent-particle optics (16 atoms, 4×4×4 k-mesh, 158 bands, k·p interpolation between the k-points): 49 s on 4 vCPUs (Intel Xeon).", "r²SCAN single point with independent-particle optics (16 atoms, 4×4×4 k-mesh, 1 k-point for the optics, 43 empty bands): 20 s on 4 vCPUs (Intel Xeon).", "Together these used 22 vCPU-minutes."]}}